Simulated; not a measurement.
{"formula": "Ca2ZnBi2", "space_group": "Cmc2_1", "property": "effective masses", "method": {"name": "r²SCAN+rVV10 without spin–orbit coupling or phonons, as the bare bands' conductivity masses, averaged over each edge's carriers at 300 K", "program": "The DFT code and BoltzTraP2 26.3.1", "known_error": "In our tests on two lead chalcogenides, of whose gaps spin–orbit coupling takes much, masses without it were about four times the measured ones or more."}, "notes": ["A carrier's mass is the harmonic mean over directions.", "The distance to the next band is the least at one k-point, among the states within 0.1 eV of the edge.", "Coordinates of k are in the reciprocal axes of the conventional cell.", "The remaining notes are on the crystal's structure and ground state.", "Without spin–orbit coupling, the gap in r²SCAN+rVV10 of a compound of Pb, Bi or Po can be far wider than the real one, as it is in PbTe and Bi₂Te₃.", "With spin–orbit coupling a gap in r²SCAN+rVV10 is usually too narrow, so it needn't be nearer the real one than the gap without."], "caution": "Some of these results are doubtful; see the notes after them.", "values": {"electron_mass_mₑ": 0.29, "electron_masses_by_direction_mₑ": {"along a": 0.12, "along c": 0.73, "along b": 0.98}, "electron_density_of_states_mass_mₑ": 0.45, "effective_density_of_conduction_states_at_300_K_per_cm3": 7.5e+18, "conduction_bottom_at": "zone-boundary point k = (0, 1, 0)", "distance_to_the_next_conduction_band_eV": 0.43, "hole_mass_mₑ": 0.23, "hole_masses_by_direction_mₑ": {"along c": 0.12, "along b": 0.33, "along a": 0.64}, "hole_density_of_states_mass_mₑ": 0.42, "effective_density_of_valence_states_at_300_K_per_cm3": 6.9e+18, "valence_top_at": "near k = (0, 0.15, 0)", "distance_to_the_next_valence_band_eV": 0.07}, "structure": {"cell": {"a": 4.629, "b": 17.256, "c": 7.296}, "sites": [["Ca", "4a", 0, 0.0162, 0], ["Ca", "4a", 0, 0.2028, 0.3004], ["Zn", "4a", 0, 0.4094, 0.1629], ["Bi", "4a", 0, 0.1697, 0.7613], ["Bi", "4a", 0, 0.429, 0.7758]], "relaxed_in": "r²SCAN+rVV10", "starting_structure": "a calculated one, made by putting other elements into a structure from the Materials Project or the Crystallography Open Database and relaxing it with the learned potential PET-OMat"}, "ground_state": {"method": "r²SCAN+rVV10", "program": "dft", "energy_above_hull_meV_per_atom": 8, "magnetic_order": "none"}, "notes_on_the_results": {"notes": ["Spin–orbit coupling, which is left out, takes much of HSE06's gap, so the real masses may be far from these, and even several times lighter.", "With spin–orbit coupling HSE06 leaves little or no gap, so the real crystal may be a semimetal without these band edges."]}, "run_times": {"this_property": ["r²SCAN+rVV10 single point with band energies, 6 runs (10 atoms, 120 k-points): from 11 s (bands at 42 k-points) to 25 s (bands at 320 k-points) on 16 vCPUs (AMD EPYC), summing to 2.0 min.", "r²SCAN+rVV10 single point with band energies (10 atoms, 120 k-points, bands at 1 k-point): 26 s on 4 vCPUs (AMD EPYC).", "BoltzTraP2, band interpolation and Boltzmann transport (10 atoms, 5 bands, 585 irreducible k-points): 16 s on 4 vCPUs (AMD EPYC).", "Together these used 35 vCPU-minutes."]}}